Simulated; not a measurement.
{"formula": "AgNi2VS4", "space_group": "P-42m", "property": "relaxed structure and formation energy", "method": {"name": "r²SCAN", "program": "dft", "known_error": "On magnetic metals in our tests, it missed measured formation enthalpies by 0.08 eV per atom and volumes by 2% on average. Its competing phases and elements may have used one too. Put on one zero, their energies agreed within 0.13 meV per atom in nine of ten, but about one magnetic run in fifty ended in another state."}, "notes": ["A learned potential took the relaxation's first steps, and DFT finished it. No distortion of lower symmetry was looked for, except any that an order of spins or orbitals brings, so the crystal may be unstable against one.", "The hull is built from a list of measured and predicted phases of these elements, in the same method. Most of those were relaxed by a learned potential and then loosely by DFT, which in a few left the potential's cell as it was.", "In our tests the cohesive energies of 22 transition metals missed by 0.4 eV per atom on average, and a compound carries its elements' errors in proportion.", "The states at the Fermi level are averaged over about 0.1 eV.", "Our list of phases has no other structure of this formula, so none was compared.", "Without a U, r²SCAN can turn an insulating sulfide or selenide with moments into a metal, as r²SCAN did GaV₄S₈ in our tests, though most such metals had no gap in HSE06 either.", "r²SCAN can give a metal moments that are too large, or that the real one lacks, and can choose the wrong order."], "structure": {"cell": {"a": 5.352, "c": 5.788}, "sites": [["Ag", "1a", 0, 0, 0], ["Ni", "2f", 0.5, 0, 0.5], ["V", "1c", 0, 0, 0.5], ["S", "4n", 0.2476, 0.2476, 0.2986]], "relaxed_in": "r²SCAN", "before_relaxation": {"source": "a calculated one from the Open Quantum Materials Database", "space_group": "P-42m", "cell": {"a": 5.341, "c": 5.778}, "sites": [["Ag", "1a", 0, 0, 0], ["Ni", "2f", 0.5, 0, 0.5], ["V", "1c", 0, 0, 0.5], ["S", "4n", 0.2494, 0.2494, 0.2952]]}}, "values": {"formation_energy_eV_per_atom": -0.636, "energy_above_hull_meV_per_atom": 27, "cohesive_energy_eV_per_atom": 4.22, "band_gap_eV": 0.0, "states_at_fermi_level_per_eV_per_atom": 0.4, "unenhanced_sommerfeld_coefficient_mJ_per_K2_per_mol_of_atoms": 0.94, "density_g_per_cm3": 4.05, "volume_Å3_per_atom": 20.73, "magnetic_order": "antiferromagnetic", "kind_of_order_is_decided_in_this_method": true, "net_moment_μB_per_formula_unit": 0.0, "dimensions_of_bonding": 3, "is_polar": false, "nearest_neighbours_Å": {"V–S": 2.21, "Ni–S": 2.22, "Ag–S": 2.55}, "neighbours": {"Ag": "4 S at 2.55 Å and 2 V at 2.89 Å [AgS₄ tetrahedron, angles 95 to 117°]", "Ni": "4 S at 2.22 Å and 2 V at 2.68 Å [NiS₄ tetrahedron, angles 105 to 117°]", "V": "4 S at 2.21 Å, 4 Ni at 2.68 Å and 2 Ag at 2.89 Å [VS₄ tetrahedron, angles 106 to 116°]", "S": "1 V at 2.21 Å, 2 Ni at 2.22 Å and 1 Ag at 2.55 Å"}, "shortest_distances_of_other_pairs_Å": {"Ni–Ni": 3.78, "Ag–Ni": 3.94}, "lowest_mixture_of_other_formulas": [{"formula": "Ni3S4", "space_group": "Fd-3m", "share_of_atoms": 0.583, "formation_energy_eV_per_atom": -0.484, "structure_is_from": "the Materials Project"}, {"formula": "V3S4", "space_group": "C2/m", "share_of_atoms": 0.292, "formation_energy_eV_per_atom": -1.304, "structure_is_from": "the Materials Project"}, {"formula": "Ag", "share_of_atoms": 0.125}], "energy_above_that_mixture_meV_per_atom": 27}, "notes_on_the_results": {"notes": ["Through its 4 S, Ag shares edges with 2 V, and corners with 8 Ni. Through its 4 S, Ni shares edges with 2 V, and corners with 4 Ag and 4 Ni (Ni–S–Ni 117°). Through its 4 S, V shares edges with 2 Ag and 4 Ni.", "The formation energy is relative to fcc Ag, ferromagnetic fcc Ni, bcc V and orthorhombic S₈."]}, "run_times": {"relaxation_and_ground_state": ["The learned potential PET-OMat, first guess at the structure, which DFT may not use (8 atoms): 10 s on 4 vCPUs (AMD EPYC).", "r²SCAN single point, 10 runs: from 12 s (8 atoms, 192 k-points, light settings) to 56 s (8 atoms, 588 k-points, spin-polarised) on 4 vCPUs (AMD EPYC), summing to 4.3 min.", "r²SCAN single point, 4 runs (16 atoms, spin-polarised): from 22 s to 42 s (both of those: 96 k-points, light settings) on 16 vCPUs (AMD EPYC), summing to 1.9 min.", "r²SCAN relaxation, 2 runs (spin-polarised): 15 s (8 atoms, 250 k-points, 5 steps) and 46 s (16 atoms, 294 k-points, 4 steps) on 16 vCPUs (AMD EPYC).", "r²SCAN single point with band energies (16 atoms, 294 k-points, bands at 72 k-points, spin-polarised): 49 s on 16 vCPUs (AMD EPYC).", "Together these used 78 vCPU-minutes."]}}